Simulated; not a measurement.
{"title": "Diffusion of La through hexagonal NbN, by Nb vacancies", "series": ["Guests in hexagonal NbN, on the Nb site", "La in conducting nitrides, on a metal's site"], "method": "Plane-wave PAW DFT in our DFT code, in a neutral periodic cell of the ideal crystal, of fixed size, at 0 K, with no zero-point energy or spin–orbit coupling. The learned potential PET-OMat-S 1.0 proposed starting structures, and gives none of the values. r²SCAN relaxed them with quicker settings: a 2×2×2 k-mesh, a smearing of 0.2 eV, coarser grids, larger cores for a host's late metals, and plane waves that fade out around 390 eV. r²SCAN's energies are single points at those structures, on a 6×6×6 mesh (interpolated from a coarser one) with that cutoff at 510 eV and a search for lower electronic and magnetic states, and are extrapolated from a smearing of 0.1 eV to none. PBEsol, RPBE and optB86b-vdW gave single points on the coarse mesh, with spin only where r²SCAN has moments and with those structures stretched to each one's own lattice, and take r²SCAN's correction for the mesh.", "search": "The potential found 9 forms and tried 29 paths between them. r²SCAN then made 6 relaxations, screened the saddles that could matter by single points, and made 4 climbing-image elastic bands, from bent starts. No saddle's vibrations were calculated. The search allows one vacancy, within 5.2 Å of the guest, and at most one host atom on a wrong site, so it leaves out clusters of vacancies. This is diffusion through the perfect lattice, while in a real film grain boundaries are often much faster.", "definitions": "The migration barrier is the highest saddle of the lowest path found on which the guest can travel without end, over the defect's lowest form. The pair has to travel as a whole, so the vacancy must also get round the guest, or leave it and come back. A binding energy is positive where the two attract. The activation energies are the highest saddle over the lone guest on its site, with and without the cost of making the vacancy, and hold at low temperature while few guests are paired. But where a vacancy costs less than the binding energy, most guests on these sites are paired in equilibrium, so the one with equilibrium vacancies counts from the pair, and equals the migration barrier. Clusters aren't allowed for. A guest that prefers another sort of site has to pay that difference too. A removed host atom goes to a reservoir at either of two limits. Each is where the host meets that pure element (body-centred cubic Nb; N₂ gas) or, if that comes first, where the other element's vacancies cost nothing. Each method has its own limits, which are named as in r²SCAN. These are outer bounds, which ignore antisites, the host's other compounds and any that the guest would form. A relaxation volume is by how much the defect would swell the crystal at a fixed shape (which the bulk modulus also assumes), and directions are on the conventional cell's three axes.", "known_errors": "Against measurements, the main method's activation energies with equilibrium vacancies, taken at a pure element's chemical potential or midway between the two and not at these records' narrower limits, were 51% off on average (2.25 eV, and at worst 101% too high, for Mo in MoSi₂) for 10 cases in TiC, ZrC, NbC, NiAl, MoSi₂, TiSi₂, CoSi₂ and TiN, and 9 were too high. That misses our mark for the values. The other functionals erred alike. The cell's size and the search's limits explain a part. The rest, which wasn't tested, is probably that real samples are off stoichiometry, and diffuse by clusters of defects or along boundaries. So diffusion in a real film may be many decades faster. The barrier wasn't checked apart from the other terms. In tests, a final mesh 1.6 times as dense moved 9 barriers by 0.01 eV on average (0.4% of their size, and 0.03 eV at most), and 21 vacancies' formation energies by 0.03 eV on average (1.4% of their size, and 0.13 eV at most). Cells of twice the size moved 14 barriers by 0.09 eV on average (3.0% of their size, and 0.39 eV at most), and 12 vacancies' formation energies by 0.07 eV on average (2.3% of their size, and 0.29 eV at most). VASP in our DFT code's place moved 7 barriers by 0.01 eV on average (0.3% of their size, and 0.02 eV at most), and 4 vacancies' formation energies by 0.01 eV on average (0.3% of their size, and 0.02 eV at most). The search can miss a lower path or form. Of 53 routes that a test searched again, twice as hard and with other potentials, 4 ended with a saddle or a resting form over 0.1 eV lower, and 2 with one that much higher, by up to 23% of the barrier. Binding energies are less sure in proportion. The denser mesh moved 7 of them by 0.03 eV on average (9% of their size, and 0.06 eV at most), and the larger cells moved 10 by 0.04 eV (10%, and 0.14 eV at most).", "host": {"name": "hexagonal NbN", "structure": "WC type", "space_group": "P-6m2 (187)", "r²SCAN lattice constants, Å": [2.953, 2.953, 2.876], "r²SCAN bulk modulus, GPa": 332, "supercell": "128 sites, at least 11.5 Å from their images", "formation energy, eV per atom": {"r²SCAN": -1.33, "PBEsol": -1.33, "RPBE": -0.95, "optB86b-vdW": -1.34}, "r²SCAN mean Bader charges, e": {"Nb": 1.59, "N": -1.59}, "r²SCAN chemical potentials, in eV from the pure elements'": {"Nb-rich": {"Nb": 0.0, "N": -2.66}, "N-rich": {"Nb": -2.66, "N": 0.0}}}, "values": {"migration barrier, eV": {"r²SCAN": 3.49, "PBEsol": 3.62, "RPBE": 3.36, "optB86b-vdW": 3.5}, "vacancy's formation energy, eV": {"against pure Nb": {"r²SCAN": 3.69, "PBEsol": 3.69, "RPBE": 3.07, "optB86b-vdW": 3.71}, "Nb-rich": {"r²SCAN": 3.69, "PBEsol": 3.69, "RPBE": 3.07, "optB86b-vdW": 3.71}, "N-rich": {"r²SCAN": 1.03, "PBEsol": 1.03, "RPBE": 1.17, "optB86b-vdW": 1.04}}, "activation energy with equilibrium vacancies, eV": {"Nb-rich": {"r²SCAN": 5.56, "PBEsol": 5.71, "RPBE": 4.89, "optB86b-vdW": 5.65}, "N-rich": {"r²SCAN": 3.49, "PBEsol": 3.62, "RPBE": 3.36, "optB86b-vdW": 3.5}}, "binding energy of the lowest pair, eV": {"r²SCAN": 1.62, "PBEsol": 1.6, "RPBE": 1.54, "optB86b-vdW": 1.56}, "activation energy at a fixed concentration of vacancies, eV": {"r²SCAN": 1.87, "PBEsol": 2.02, "RPBE": 1.82, "optB86b-vdW": 1.94}, "r²SCAN binding energy of a pair 5.11 Å apart, partly with the quicker settings, eV": 0.2, "the path's highest hop that moves the guest": {"in which": "the guest moves 2.5 Å", "its top over the lowest pair, eV": {"r²SCAN": 1.15, "PBEsol": 1.37, "RPBE": 1.24, "optB86b-vdW": 1.3}}, "directions": "That barrier is for travel within the (0 0 1) plane or any equivalent. A vacancy that goes further than 5.2 Å from the guest wasn't tried, and might open more directions at that barrier.", "migration barrier in all three dimensions (an upper bound), eV": {"r²SCAN": 3.79, "PBEsol": 3.8, "RPBE": 3.56, "optB86b-vdW": 3.72}, "agreement": "r²SCAN, PBEsol, RPBE and optB86b-vdW put the migration barrier from 3.36 to 3.62 eV, a spread of 7% of r²SCAN's value."}, "rates": {"about": "Each is log₁₀ of a rate in s⁻¹, as ν exp(−E/kT) with that functional's energy. ν is 4.5 THz, the frequency in a sine-shaped well of the limiting hop's r²SCAN height, length and mass. That leaves out the entropy and the number of equivalent hops, which can add two or more decades, and an error of 0.1 eV is 0.75 decades at 400 °C.", "one pair's passages over the highest saddle": {"100 °C": {"r²SCAN": -34.5, "PBEsol": -36.2, "RPBE": -32.7, "optB86b-vdW": -34.6}, "400 °C": {"r²SCAN": -13.5, "PBEsol": -14.4, "RPBE": -12.5, "optB86b-vdW": -13.6}, "800 °C": {"r²SCAN": -3.7, "PBEsol": -4.3, "RPBE": -3.1, "optB86b-vdW": -3.8}}}, "the lowest form, in r²SCAN": {"form": "The guest is on a site of Nb, 0.32 Å from its centre. Empty site: Nb (2.6 Å from the guest).", "guest's nearest atoms' distances, Å": {"N": [2.33, 2.33, 2.33, 2.55, 2.55, 2.55]}, "guest's Bader charge, e": 1.47, "guest's Bader volume, Å³": 16.7, "guest's moment, μB": 0.0, "relaxation volume, Å³": 6.3, "atoms around the guest (x y z from it, Å)": "N -1.74 -1.01 1.17; N 0.00 2.02 1.17; N 1.74 -1.01 1.17; N 1.54 -0.89 -1.82; N -1.54 -0.89 -1.82; N 0.00 1.78 -1.82; Nb -3.02 -0.02 -0.32; Nb -1.49 2.63 -0.32; Nb -1.53 -2.61 -0.32; Nb 1.53 -2.61 -0.32; Nb 1.49 2.63 -0.32; Nb 3.02 -0.02 -0.32; Nb 0.00 0.00 -3.20"}, "the highest saddle, in r²SCAN": {"on a hop in which": "an atom of Nb moves 2.81 Å", "that atom's nearest atoms' distances, Å": {"N": [2.0, 2.0, 2.36, 2.36, 2.56, 2.56], "Nb": [2.48]}, "guest's nearest atoms' distances, Å": {"N": [2.33, 2.33, 2.4, 2.4, 2.48, 2.48], "Nb": [2.93, 2.93, 2.94, 2.94]}, "guest's Bader charge, e": 1.48, "guest's Bader volume, Å³": 16.0, "guest's moment, μB": 0.0, "relaxation volume, Å³": 8.8, "atoms around the guest (x y z from it, Å)": "N -0.24 1.63 1.64; N -0.24 1.63 -1.64; N 1.46 -1.12 -1.54; N 1.46 -1.12 1.54; N -1.67 -1.04 -1.52; N -1.67 -1.04 1.52; Nb -0.15 -0.17 -2.93; Nb -0.15 -0.17 2.93; Nb -1.64 2.44 0.00; Nb 2.93 -0.22 0.00; Nb 1.37 -2.78 0.00; Nb -3.12 -0.14 0.00; Nb -1.60 -2.70 0.00; N 2.80 1.42 -1.52; N 2.80 1.41 1.52"}, "path": {"about": "Energies here are r²SCAN's with the quicker settings, over form A, which is the lowest with the final ones. These hops can be repeated without end, and each round advances the guest by 2.56 Å along [1 -1 0] on average.", "forms": {"A": {"energy, eV": 0.0, "form": "The guest is on a site of Nb, 0.32 Å from its centre. Empty site: Nb (2.6 Å from the guest)."}, "B": {"energy, eV": 0.35, "form": "The guest is on a site of Nb, 0.23 Å from its centre. Empty site: Nb (2.7 Å from the guest)."}, "C": {"energy, eV": 1.43, "form": "The guest is on a site of Nb, 0.02 Å from its centre. Empty site: Nb (5.1 Å from the guest)."}}, "hops": [{"from": "B", "to": "C", "in which": "an atom of Nb moves 2.81 Å", "top, eV": 3.47}, {"from": "C", "to": "B", "in which": "an atom of Nb moves 2.81 Å", "top, eV": 3.47}, {"from": "B", "to": "B", "in which": "an atom of Nb moves 3.01 Å", "top, eV": 2.98}, {"from": "B", "to": "B", "in which": "the guest moves 2.5 Å", "top, eV": 1.2}]}, "run_times": ["r²SCAN relaxation of the perfect supercell, in our DFT code (128 atoms): 78 s on 16 vCPUs (AMD EPYC).", "r²SCAN single points at the full cutoff, on the fine mesh with a search for lower electronic states, and on the coarse mesh, in our DFT code, 2 runs (127 to 128 atoms): 542 to 914 s each on 16 vCPUs (AMD EPYC).", "single points in PBEsol, RPBE, optB86b-vdW, in our DFT code, 2 runs (127 to 128 atoms): 111 to 141 s each on 8 vCPUs (AMD EPYC).", "relaxations of a reference crystal or molecule in each functional, in our DFT code, 8 runs (1 to 4 atoms): 7 to 32 s each on 8 vCPUs (AMD EPYC).", "a search for forms and paths with the learned potential PET-OMat-S 1.0, which only proposes structures (127 atoms): 489 s on 8 vCPUs (Intel Xeon).", "a stretch of the search for the lowest path, which is many r²SCAN relaxations and elastic bands, in our DFT code (127 atoms): 96 s on one H100.", "r²SCAN single points at the full cutoff, on the fine mesh with a search for lower electronic states, and on the coarse mesh, in our DFT code, 5 runs (127 to 128 atoms): 36 to 88 s each on one H100.", "single points in PBEsol, RPBE, optB86b-vdW, in our DFT code, 2 runs (127 to 128 atoms): 28 to 72 s each on one H100.", "a search for single sites' forms with the learned potential PET-OMat-S 1.0, which only proposes structures, 2 runs (127 to 128 atoms): 48 to 329 s each on 4 vCPUs (AMD EPYC).", "r²SCAN relaxations of one site, in our DFT code, 2 runs (127 to 128 atoms): 106 to 111 s each on 8 vCPUs (AMD EPYC, AMD EPYC 9755)."]}